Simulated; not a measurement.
{"formula": "RbZn(SO4)Cl", "space_group": "P2_1/c", "property": "refractive index and optical absorption", "method": {"name": "r²SCAN by independent particles, moved to HSE06's gap, without excitons, local fields, phonons or spin–orbit coupling", "program": "dft", "known_error": "In our tests on 54 crystals with direct gaps over 1.2 eV, it missed the refractive index measured below the gap by 3% on average, while Abbe numbers were about a quarter too high, and absorption near the edge was often only half the measured."}, "notes": ["The onsets share the error of HSE06's gap. In our tests on 19 crystals other than halides to which it gave over 6 eV, HSE06 missed the measured gap, mostly an edge of absorption, by 0.65 eV on average, and was usually too narrow.", "The remaining notes are on the crystal's structure and ground state.", "The gap in r²SCAN is typically 20 to 30% too narrow, by our tests."], "values": {"refractive_index_at_long_wavelengths": 1.57, "electronic_permittivity": 2.47, "refractive_index_at_589_nm": 1.59, "refractive_index_at_589_nm_by_polarisation": {"along b": 1.57, "at 16° from c": 1.57, "at 10° from a": 1.61}, "birefringence_at_long_wavelengths": 0.045, "birefringence_at_589_nm": 0.047, "abbe_number": 66, "onset_of_direct_absorption_at_1_per_μm_eV": 6.74, "onset_above_band_gap_eV": 0.17, "onset_of_direct_absorption_at_10_per_μm_eV": 7.7, "direct_absorption_at_589_nm_per_μm": 0, "efficiency_of_an_ideal_solar_cell_0.5_μm_thick_by_direct_absorption_percent": 0.0}, "structure": {"cell": {"a": 7.265, "b": 9.65, "c": 8.388, "beta": 95.95}, "sites": [["Rb", "4e", 0.138, 0.0783, 0.3033], ["Zn", "4e", 0.4058, 0.696, 0.457], ["S", "4e", 0.3974, 0.0712, 0.7347], ["Cl", "4e", 0.1252, 0.6835, 0.5289], ["O", "4e", 0.2147, 0.0575, 0.6496], ["O", "4e", 0.3888, 0.1683, 0.8729], ["O", "4e", 0.4757, 0.5641, 0.2955], ["O", "4e", 0.465, 0.6234, 0.8712]], "relaxed_in": "r²SCAN", "starting_structure": "a measured one from the Crystallography Open Database"}, "ground_state": {"method": "r²SCAN", "program": "dft", "energy_above_hull_meV_per_atom": 0, "magnetic_order": "none"}, "notes_on_the_results": {"notes": ["Every transition is moved up by 1.12 eV, which makes the least direct gap 6.60 eV, as in HSE06. The band gap in HSE06 is 6.56 eV, and without phonons nothing is absorbed between the two.", "The transition across r²SCAN's least direct gap, at Γ, is forbidden or nearly so: its Kane energy 2|p|²/m is under 0.01 eV. The first transition at that point whose mean Kane energy is 1 eV or more lies 0.08 eV higher.", "Some polarisation reaches 1 per μm at 6.68 eV, and at 7.08 eV all of them do, a spread of 0.40 eV. The first polarisation lies along b and the last at 10° from a, 90° apart.", "Up to 14 eV, the mean ε₂, smoothed, has peaks of 1.4 at 8.5 eV and 3.3 at 11.5 eV."]}, "run_times": {"this_property": ["HSE06 single point with band energies (32 atoms, 12 k-points, bands at 7 k-points): 60 s on 16 vCPUs (AMD EPYC).", "r²SCAN single point with independent-particle optics, 2 runs (32 atoms, 36 k-points): 36 s (1 k-point for the optics, 69 empty bands) and 4.3 min (115 empty bands) on 16 vCPUs (AMD EPYC).", "Together these used 95 vCPU-minutes."]}}